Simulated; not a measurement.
{"formula": "Sr(NO3)2", "space_group": "Pa-3", "property": "relaxed structure and ground state", "method": {"name": "r²SCAN0", "program": "dft", "in_general": "The crystal is relaxed with density functional theory in a plane-wave PAW code, using r²SCAN0, a hybrid of r²SCAN with a quarter of exact exchange, with spin. DFT starts from a learned potential's guess (PET-MAD or PET-OMat) where that lies near the starting structure, and from the starting structure too where the guess goes far. A few collinear magnetic orders are tried wherever a moment survives, and the relaxation keeps the starting symmetry unless such an order lowers it. All this is at 0 K, for perfectly ordered crystals, without zero-point energy, spin–orbit coupling, a Hubbard U or long-range dispersion forces. Here r²SCAN relaxes each crystal first and searches its magnetic orders. r²SCAN0 then relaxes it again on a coarser k-mesh, and its energy is corrected to the usual mesh by the change that r²SCAN shows between the two. In HSE06, where we tested it, that leaves an error of about 2 meV per atom in an insulator, and up to 20 in a metal. Where both functionals give a crystal no moments and a gap of over 0.15 eV, and r²SCAN shows that the coarser mesh displaces its structure, that is corrected in the same way."}, "structure": {"cell": {"a": 7.74}, "sites": [["Sr", "4a", 0, 0, 0], ["N", "8c", 0.3411, 0.3411, 0.3411], ["O", "24d", 0.0287, 0.7294, 0.7816]], "relaxed_in": "r²SCAN0", "starting_structure": "a measured one from the Crystallography Open Database", "before_relaxation": {"space_group": "Pa-3", "cell": {"a": 7.781}, "sites": [["Sr", "4a", 0, 0, 0], ["N", "8c", 0.3451, 0.3451, 0.3451], ["O", "24d", 0.0246, 0.7262, 0.785]]}}, "values": {"volume_Å3_per_atom": 12.88, "density_g_per_cm3": 3.03, "formation_energy_eV_per_atom": -1.124, "band_gap_eV": 7.19, "least_direct_gap_eV": 7.19, "magnetic_order": "none"}, "measured": ["Measured at an unlisted temperature: a = 7.781 Å (Nowotny and Heger, Acta Crystallographica C, 1983; COD 9011344). The relaxed volume is 1.6% smaller. In the measured cell, the relaxed fractional coordinates put every atom within 0.06 Å of its measured place."], "notes_on_the_results": {"notes": ["Relaxed Sr(NO₃)₂: space group Pa-3, 36 atoms in the primitive cell, 12.88 Å³ per atom, 3.03 g/cm³", "Neighbours: Sr has 12 O (6 at 2.70 and 6 at 2.82 Å) [distorted SrO₁₂ cuboctahedron]. N has 3 O at 1.23 Å. O has 1 N at 1.23 Å and 2 Sr at 2.70 and 2.82 Å.", "Formation energy: −1.124 eV per atom, from fcc Sr (space group Fm-3m, ferromagnetic in the lowest state that our search found in r²SCAN0, unlike the real metal), N₂ molecules and O₂ molecules.", "Magnetism: no moments.", "r²SCAN had relaxed the crystal to 13.02 Å³ per atom.", "Band gap (r²SCAN0): 7.19 eV, direct, at Γ. The nitrate ion also absorbs light near 4.1 eV, by an excitation within the ion, which a band gap leaves out (in water at 303 nm: Holliman et al., 2017, Sci. Rep. 7, 11105). On this structure r²SCAN's gap is 4.54 eV, and direct."]}, "run_times": {"this_calculation": ["The learned potential PET-MAD, first guess at the structure, which DFT may not use (36 atoms): 12 s on 4 vCPUs (Intel Xeon).", "r²SCAN single point, 2 runs (36 atoms): 5 s (2×2×2 k-mesh) and 24 s (3×3×3 k-mesh, spin-polarised) on 4 vCPUs (AMD EPYC).", "r²SCAN single point, 2 runs (36 atoms, 5×5×5 k-mesh): 4 to 5 s each on 16 vCPUs (AMD EPYC).", "r²SCAN relaxation (36 atoms, 3×3×3 k-mesh, 6 steps): 35 s on 4 vCPUs (Intel Xeon 6975P-C).", "r²SCAN0 relaxation (36 atoms, 2×2×2 k-mesh, 6 steps): 4.2 min on 16 vCPUs (Intel Xeon).", "r²SCAN single point with band energies (36 atoms, 3×3×3 k-mesh, bands at 22 k-points): 7 s on 16 vCPUs (AMD EPYC).", "r²SCAN single point with band energies (36 atoms, 3×3×3 k-mesh, bands at 2 k-points): 7 s on 4 vCPUs (AMD EPYC).", "r²SCAN0 single point (36 atoms, 3×3×3 k-mesh): 27 s on 16 vCPUs (AMD EPYC).", "Together these used 84 vCPU-minutes."]}}